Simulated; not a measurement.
{"formula": "Y12Cu5In", "space_group": "Immm", "property": "Bader charges", "method": {"name": "r²SCAN, with Bader's analysis of the density", "program": "our DFT code", "known_error": "In our tests on over 100 crystals, our DFT code's and VASP's mean charges of an element differed by 0.01 e in the median, and by about 0.3 e at most, in perchlorates, where our DFT code's match a calculation with all the electrons."}, "notes": ["Sites are numbered by element in the order of the structure's list, and are given only where an element's atoms differ by 0.05 e or more.", "A Bader charge is not an oxidation state: in a salt it's usually smaller, and in an alloy it also counts how the atoms share the space.", "Our own script averages the atoms' charges, and gives any maximum of the density on a bond between two like atoms of a non-metal or metalloid to those atoms.", "Electrons between the atoms, as in an electride, count as an atom's unless the density has a maximum there."], "values": {"mean_charges_e": {"Y": 1.07, "Cu": -2.06, "In": -2.6}, "charges_of_unlike_sites_e": {"Y1": 0.78, "Y2": 1.2, "Y3": 1.24, "Cu1": -2.29, "Cu2": -1.99, "Cu3": -2.01}, "mean_basin_volumes_Å3": {"Y": 22.5, "Cu": 29.9, "In": 48.3}}, "structure": {"cell": {"a": 9.519, "b": 9.749, "c": 10.082}, "sites": [["Y", "8l", 0, 0.1917, 0.2235], ["Y", "8m", 0.3024, 0, 0.3225], ["Y", "8n", 0.2859, 0.1806, 0], ["Cu", "2a", 0, 0, 0], ["Cu", "4g", 0, 0.3623, 0], ["Cu", "4j", 0.5, 0, 0.1212], ["In", "2c", 0.5, 0.5, 0]], "relaxed_in": "r²SCAN", "starting_structure": "a calculated one from the Alexandria database"}, "ground_state": {"method": "r²SCAN", "program": "our DFT code", "energy_above_hull_meV_per_atom": 10, "magnetic_order": "none"}, "run_times": {"this_property": ["Our DFT code, r²SCAN single point with Bader charges (18 atoms, 192 k-points): 26 s on 16 vCPUs (AMD EPYC)."]}}